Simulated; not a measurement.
{"material": "monolayer WSe₂ on Ca₂N", "family": "contacts to monolayer semiconductors", "design": {"channel": "WSe2", "contact": "Ca2N", "face": null}, "system": "monolayer WSe₂ on Ca₂N", "channel": "WSe₂", "contact": "Ca₂N", "contact_structure": "rhombohedral", "contact_face": "(0001)", "method": "One unstrained sheet on a slab of the contact, relaxed in r²SCAN+rVV10 by our DFT code, with 0.1 eV of Gaussian smearing, from a structure that the learned potential PET-MAD had chosen and relaxed. The free sheet's HSE06 band edges, with spin–orbit shifts from r²SCAN in VASP, are placed by the electrostatic potential at the sheet's innermost atoms. The values are the cells' weighted mean.", "check_against_measurements": {"summary": "Against published spectra of 18 monolayers on clean conductors (such as those of Bruix et al.), hole barriers were 0.20 eV off (root mean square, and 0.64 at worst), and the change from one channel to another 0.13 eV off, while three monolayer transistors' electron barriers (Xing et al. and Liu et al.) were 0.16 to 0.63 eV under the calculated ones. The change from one contact to another is much less sure: in those spectra it was 0.23 eV off, no better than predicting no change (0.20), and in devices, mostly of thicker flakes that were calculated as one sheet, it was 0.34 eV off against 0.42, a gain that rests on one laboratory's series, with only 5 of 14 large calculated changes measured at half their size or more. One more measured contact gave no result, as its relaxation didn't settle. A later comparison, with one spectrum each of MoSSe, WSSe, PtTe₂, phosphorene, arsenene and PbI₂ (such as that of Sakano et al.), was worse: their hole barriers were 0.38 eV off (0.73 for phosphorene), and a change of channel 0.41 eV, against 0.73 for predicting none. Beyond those, only the dichalcogenides of Mo and W, PtSe₂, InSe and GaSe were compared. The other properties, the metallic compounds and most of the other contacts weren't.", "properties": {"electron barrier": {"bar": "missed, with an error of 0.23 eV in a change of contact in spectra, against 0.20 for predicting no change, though it met the bar in devices and, over all the spectra, for a change of channel", "least_change_taken_as_resolved": "0.45 eV"}, "hole barrier": {"bar": "missed, with an error of 0.23 eV in a change of contact in spectra, against 0.20 for predicting no change, though it met the bar in devices and, over all the spectra, for a change of channel", "least_change_taken_as_resolved": "0.45 eV"}}, "failed": {"a barrier's change between two contacts, against spectra": "an error in a change of 0.23 eV, against a bar of 0.40 and 0.20 for predicting no change, though it beat that against devices"}}, "limits": "This is an ideal, clean and static contact to an undoped sheet, unlike a metal that is evaporated straight onto one. The free sheet's edges are moved rigidly, which leaves out the contact's screening of the gap and the mixing of their states. Barriers read from transistors can be far lower. Only pure Fe, Co and Ni have spin, and no charge density wave is looked for. The sheet can shift one thin slab's work function by up to about 0.3 eV.", "caution": "Some of these results are doubtful; see the notes after them.", "definitions": "The electron barrier is the sheet's conduction edge less the Fermi level, and the hole barrier the Fermi level less its valence edge. The spacing is between the two facing planes of atoms. The work of separation parts the two without letting either relax.", "free_sheet": {"structure": "2H", "lattice_A": [3.299, 3.299], "ionisation_energy_eV": 5.229, "electron_affinity_eV": 3.48}, "values": {"electron_barrier_eV": 0.633, "hole_barrier_eV": 1.116, "work_function_of_slab_underside_eV": 3.576, "vacuum_level_change_on_adding_sheet_eV": 0.65, "rigid_work_of_separation_J_per_m2": 1.379, "spacing_between_outer_planes_A": 2.694}, "cells": [{"contact_thickness": "2 layers", "contact_strains": [0.0312, -0.0314], "area_A2": 188.48, "weight": 1, "values": {"electron_barrier_eV": 0.633, "hole_barrier_eV": 1.116, "work_function_of_slab_underside_eV": 3.576, "vacuum_level_change_on_adding_sheet_eV": 0.65, "rigid_work_of_separation_J_per_m2": 1.379, "spacing_between_outer_planes_A": 2.694}, "largest_force_eV_per_A": 0.077, "structure_from_learned_potential": {"cell_A": [[-13.195, 0.0, 0.0], [4.948, -14.284, 0.0], [0.0, 0.0, 28.836]], "symbols": ["W", "Se", "Se", "W", "Se", "Se", "W", "Se", "Se", "W", "Se", "Se", "W", "Se", "Se", "W", "Se", "Se", "W", "Se", "Se", "W", "Se", "Se", "W", "Se", "Se", "W", "Se", "Se", "W", "Se", "Se", "W", "Se", "Se", "W", "Se", "Se", "W", "Se", "Se", "W", "Se", "Se", "W", "Se", "Se", "W", "Se", "Se", "W", "Se", "Se", "W", "Se", "Se", "W", "Se", "Se", "Ca", "Ca", "Ca", "Ca", "Ca", "Ca", "Ca", "Ca", "Ca", "Ca", "Ca", "Ca", "Ca", "Ca", "Ca", "Ca", "Ca", "N", "N", "N", "N", "N", "N", "N", "N", "N", "N", "N", "N", "N", "N", "N", "N", "N", "Ca", "Ca", "Ca", "Ca", "Ca", "Ca", "Ca", "Ca", "Ca", "Ca", "Ca", "Ca", "Ca", "Ca", "Ca", "Ca", "Ca", "Ca", "Ca", "Ca", "Ca", "Ca", "Ca", "Ca", "Ca", "Ca", "Ca", "Ca", "Ca", "Ca", "Ca", "Ca", "Ca", "Ca", "N", "N", "N", "N", "N", "N", "N", "N", "N", "N", "N", "N", "N", "N", "N", "N", "N", "Ca", "Ca", "Ca", "Ca", "Ca", "Ca", "Ca", "Ca", "Ca", "Ca", "Ca", "Ca", "Ca", "Ca", "Ca", "Ca", "Ca"], "positions_A": [[-12.805, -24.49, 20.084], [-12.824, -22.568, 21.728], [-12.808, -22.603, 18.381], [-14.475, -21.632, 20.041], [-14.486, -19.745, 21.726], [-14.502, -19.723, 18.356], [-16.15, -18.798, 20.076], [-16.123, -16.914, 21.784], [-16.182, -16.889, 18.45], [-17.793, -15.94, 20.156], [-17.754, -14.02, 21.827], [-17.786, -14.054, 18.514], [-9.523, -24.49, 20.048], [-9.542, -22.584, 21.719], [-9.542, -22.576, 18.378], [-11.188, -21.614, 20.049], [-11.218, -19.728, 21.742], [-11.189, -19.68, 18.398], [-12.855, -18.765, 20.058], [-12.853, -16.882, 21.758], [-12.845, -16.838, 18.403], [-14.499, -15.933, 20.092], [-14.463, -14.023, 21.766], [-14.496, -14.042, 18.421], [-16.121, -13.078, 20.114], [-16.097, -11.145, 21.756], [-16.114, -11.206, 18.42], [-6.231, -24.482, 20.044], [-6.243, -22.589, 21.719], [-6.254, -22.576, 18.364], [-7.898, -21.624, 20.057], [-7.919, -19.749, 21.772], [-7.922, -19.685, 18.447], [-9.562, -18.749, 20.106], [-9.578, -16.864, 21.809], [-9.534, -16.814, 18.488], [-11.203, -15.895, 20.107], [-11.203, -13.987, 21.774], [-11.156, -13.985, 18.435], [-12.835, -13.057, 20.07], [-12.825, -11.142, 21.725], [-12.821, -11.168, 18.352], [-2.91, -24.484, 20.083], [-2.927, -22.571, 21.726], [-2.921, -22.603, 18.376], [-4.592, -21.642, 20.05], [-4.591, -19.765, 21.756], [-4.639, -19.727, 18.418], [-6.26, -18.782, 20.123], [-6.249, -16.896, 21.835], [-6.272, -16.862, 18.525], [-7.899, -15.903, 20.171], [-7.894, -13.986, 21.836], [-7.853, -14.006, 18.524], [-9.526, -13.042, 20.12], [-9.536, -11.117, 21.754], [-9.489, -11.16, 18.419], [-6.216, -13.06, 20.16], [-6.21, -11.123, 21.788], [-6.189, -11.195, 18.465], [-10.725, -2.486, 15.646], [-7.139, -1.616, 15.726], [-3.592, -0.875, 15.731], [-0.026, -0.027, 15.647], [-8.286, -4.976, 15.73], [-4.733, -4.214, 15.759], [-1.138, -3.415, 15.68], [-9.506, -8.366, 15.734], [-5.959, -7.53, 15.754], [-2.328, -6.739, 15.739], [1.324, -5.865, 15.703], [-7.16, -10.899, 15.692], [-3.554, -10.031, 15.731], [0.11, -9.214, 15.771], [-4.689, -13.385, 15.665], [-1.085, -12.545, 15.763], [2.483, -11.773, 15.74], [-9.895, -6.4, 14.516], [-6.331, -5.571, 14.514], [-2.745, -4.763, 14.512], [0.875, -3.896, 14.499], [-7.531, -8.93, 14.506], [-3.939, -8.083, 14.522], [-0.302, -7.247, 14.544], [-8.712, -12.318, 14.505], [-5.123, -11.427, 14.502], [-1.509, -10.581, 14.558], [2.092, -9.779, 14.546], [-11.197, -0.521, 14.483], [-2.663, -13.936, 14.528], [0.907, -13.149, 14.548], [-8.728, -3.024, 14.5], [-5.173, -2.226, 14.521], [-1.599, -1.416, 14.499], [-10.314, -4.456, 13.214], [-6.735, -3.604, 13.234], [-3.188, -2.802, 13.23], [0.412, -1.953, 13.193], [-7.925, -6.963, 13.233], [-4.347, -6.138, 13.242], [-0.741, -5.321, 13.228], [-9.136, -10.334, 13.233], [-5.533, -9.467, 13.231], [-1.918, -8.643, 13.258], [1.68, -7.821, 13.245], [-6.696, -12.839, 13.202], [-3.082, -11.972, 13.241], [0.488, -11.164, 13.266], [-9.16, -1.067, 13.21], [-5.602, -0.235, 13.248], [2.893, -13.712, 13.228], [-11.19, -0.56, 9.508], [-2.652, -14.004, 9.508], [0.938, -13.164, 9.508], [-8.667, -12.324, 9.508], [-8.764, -3.081, 9.508], [-5.174, -2.241, 9.508], [-1.585, -1.4, 9.508], [-9.929, -6.442, 9.508], [-6.339, -5.602, 9.508], [-2.749, -4.761, 9.508], [0.841, -3.921, 9.508], [-7.503, -8.963, 9.508], [-3.913, -8.122, 9.508], [-0.323, -7.282, 9.508], [-5.078, -11.483, 9.508], [-1.488, -10.643, 9.508], [2.102, -9.803, 9.508], [-10.349, -4.481, 8.201], [-6.759, -3.641, 8.201], [-3.169, -2.801, 8.201], [0.42, -1.961, 8.201], [-7.924, -7.002, 8.201], [-4.334, -6.162, 8.201], [-0.744, -5.322, 8.201], [-9.088, -10.363, 8.201], [-5.498, -9.523, 8.201], [-1.908, -8.682, 8.201], [1.682, -7.842, 8.201], [-6.662, -12.884, 8.201], [-3.072, -12.043, 8.201], [0.518, -11.203, 8.201], [-9.185, -1.12, 8.201], [-5.595, -0.28, 8.201], [2.943, -13.724, 8.201], [-10.77, -2.521, 7.0], [-7.18, -1.68, 7.0], [-3.59, -0.84, 7.0], [0.0, 0.0, 7.0], [-8.344, -5.041, 7.0], [-4.754, -4.201, 7.0], [-1.164, -3.361, 7.0], [-9.508, -8.402, 7.0], [-5.918, -7.562, 7.0], [-2.328, -6.722, 7.0], [1.261, -5.882, 7.0], [-7.083, -10.923, 7.0], [-3.493, -10.083, 7.0], [0.097, -9.243, 7.0], [-4.657, -13.444, 7.0], [-1.067, -12.604, 7.0], [2.523, -11.763, 7.0]]}, "structure_after_dft": {"cell_A": [[-13.195, 0.0, 0.0], [4.948, -14.284, 0.0], [0.0, 0.0, 28.836]], "symbols": ["W", "Se", "Se", "W", "Se", "Se", "W", "Se", "Se", "W", "Se", "Se", "W", "Se", "Se", "W", "Se", "Se", "W", "Se", "Se", "W", "Se", "Se", "W", "Se", "Se", "W", "Se", "Se", "W", "Se", "Se", "W", "Se", "Se", "W", "Se", "Se", "W", "Se", "Se", "W", "Se", "Se", "W", "Se", "Se", "W", "Se", "Se", "W", "Se", "Se", "W", "Se", "Se", "W", "Se", "Se", "Ca", "Ca", "Ca", "Ca", "Ca", "Ca", "Ca", "Ca", "Ca", "Ca", "Ca", "Ca", "Ca", "Ca", "Ca", "Ca", "Ca", "N", "N", "N", "N", "N", "N", "N", "N", "N", "N", "N", "N", "N", "N", "N", "N", "N", "Ca", "Ca", "Ca", "Ca", "Ca", "Ca", "Ca", "Ca", "Ca", "Ca", "Ca", "Ca", "Ca", "Ca", "Ca", "Ca", "Ca", "Ca", "Ca", "Ca", "Ca", "Ca", "Ca", "Ca", "Ca", "Ca", "Ca", "Ca", "Ca", "Ca", "Ca", "Ca", "Ca", "Ca", "N", "N", "N", "N", "N", "N", "N", "N", "N", "N", "N", "N", "N", "N", "N", "N", "N", "Ca", "Ca", "Ca", "Ca", "Ca", "Ca", "Ca", "Ca", "Ca", "Ca", "Ca", "Ca", "Ca", "Ca", "Ca", "Ca", "Ca"], "positions_A": [[-12.954, -24.556, 20.116], [-12.843, -22.57, 21.721], [-12.829, -22.622, 18.385], [-14.396, -21.417, 20.059], [-14.464, -19.748, 21.945], [-14.497, -19.707, 18.129], [-15.892, -18.845, 20.098], [-16.124, -16.924, 21.789], [-16.19, -16.878, 18.481], [-17.826, -15.909, 20.2], [-17.732, -13.982, 21.856], [-17.764, -14.028, 18.538], [-9.3, -24.588, 20.078], [-9.56, -22.559, 21.639], [-9.559, -22.557, 18.476], [-11.29, -21.476, 20.064], [-11.227, -19.653, 21.771], [-11.195, -19.591, 18.389], [-12.995, -18.877, 20.093], [-12.83, -16.911, 21.745], [-12.814, -16.85, 18.465], [-14.494, -15.94, 20.123], [-14.43, -14.001, 21.778], [-14.474, -14.021, 18.457], [-16.102, -13.048, 20.149], [-16.071, -11.062, 21.725], [-16.092, -11.139, 18.476], [-6.379, -24.344, 20.104], [-6.224, -22.585, 21.934], [-6.256, -22.549, 18.158], [-7.689, -21.732, 20.089], [-7.943, -19.795, 21.766], [-7.941, -19.725, 18.485], [-9.564, -18.655, 20.137], [-9.543, -16.84, 21.891], [-9.492, -16.771, 18.472], [-11.117, -15.912, 20.154], [-11.228, -13.959, 21.78], [-11.181, -13.962, 18.512], [-12.844, -12.871, 20.112], [-12.771, -11.107, 21.921], [-12.779, -11.159, 18.178], [-2.797, -24.532, 20.114], [-2.915, -22.514, 21.654], [-2.914, -22.552, 18.46], [-4.78, -21.73, 20.071], [-4.533, -19.757, 21.69], [-4.59, -19.702, 18.501], [-6.303, -18.75, 20.16], [-6.246, -16.896, 21.874], [-6.27, -16.849, 18.553], [-7.891, -15.908, 20.22], [-7.868, -13.956, 21.855], [-7.832, -13.984, 18.573], [-9.523, -13.039, 20.167], [-9.548, -11.055, 21.731], [-9.527, -11.098, 18.52], [-6.186, -12.963, 20.202], [-6.224, -11.117, 21.929], [-6.201, -11.219, 18.369], [-10.716, -2.428, 15.662], [-7.141, -1.567, 15.766], [-3.581, -0.806, 15.764], [-0.008, 0.052, 15.668], [-8.277, -4.94, 15.747], [-4.715, -4.158, 15.766], [-1.122, -3.355, 15.685], [-9.47, -8.31, 15.732], [-5.938, -7.473, 15.762], [-2.301, -6.675, 15.78], [1.347, -5.822, 15.738], [-7.135, -10.832, 15.655], [-3.526, -9.972, 15.763], [0.121, -9.151, 15.786], [-4.671, -13.313, 15.685], [-1.075, -12.487, 15.778], [2.495, -11.69, 15.762], [-9.871, -6.341, 14.528], [-6.313, -5.514, 14.491], [-2.718, -4.696, 14.529], [0.899, -3.83, 14.532], [-7.502, -8.866, 14.497], [-3.904, -8.014, 14.557], [-0.283, -7.18, 14.564], [-8.693, -12.254, 14.522], [-5.096, -11.361, 14.507], [-1.496, -10.527, 14.565], [2.114, -9.727, 14.53], [-11.182, -0.451, 14.522], [-2.656, -13.886, 14.556], [0.925, -13.096, 14.573], [-8.716, -2.964, 14.541], [-5.159, -2.158, 14.569], [-1.582, -1.348, 14.54], [-10.3, -4.402, 13.234], [-6.723, -3.542, 13.258], [-3.17, -2.735, 13.254], [0.428, -1.892, 13.215], [-7.9, -6.9, 13.229], [-4.318, -6.08, 13.258], [-0.72, -5.268, 13.245], [-9.124, -10.276, 13.226], [-5.496, -9.401, 13.237], [-1.9, -8.583, 13.282], [1.697, -7.763, 13.259], [-6.675, -12.786, 13.206], [-3.062, -11.916, 13.256], [0.504, -11.109, 13.281], [-9.142, -1.01, 13.237], [-5.588, -0.181, 13.283], [2.906, -13.648, 13.254], [-11.19, -0.56, 9.485], [-2.652, -14.004, 9.485], [0.938, -13.164, 9.485], [-8.667, -12.324, 9.485], [-8.764, -3.081, 9.485], [-5.174, -2.241, 9.485], [-1.585, -1.4, 9.485], [-9.929, -6.442, 9.485], [-6.339, -5.602, 9.485], [-2.749, -4.761, 9.485], [0.841, -3.921, 9.485], [-7.503, -8.963, 9.485], [-3.913, -8.122, 9.485], [-0.323, -7.282, 9.485], [-5.078, -11.483, 9.485], [-1.488, -10.643, 9.485], [2.102, -9.803, 9.485], [-10.349, -4.481, 8.157], [-6.759, -3.641, 8.157], [-3.169, -2.801, 8.157], [0.42, -1.961, 8.157], [-7.924, -7.002, 8.157], [-4.334, -6.162, 8.157], [-0.744, -5.322, 8.157], [-9.088, -10.363, 8.157], [-5.498, -9.523, 8.157], [-1.908, -8.682, 8.157], [1.682, -7.842, 8.157], [-6.662, -12.884, 8.157], [-3.072, -12.043, 8.157], [0.518, -11.203, 8.157], [-9.185, -1.12, 8.157], [-5.595, -0.28, 8.157], [2.943, -13.724, 8.157], [-10.77, -2.521, 6.986], [-7.18, -1.68, 6.986], [-3.59, -0.84, 6.986], [0.0, 0.0, 6.986], [-8.344, -5.041, 6.986], [-4.754, -4.201, 6.986], [-1.164, -3.361, 6.986], [-9.508, -8.402, 6.986], [-5.918, -7.562, 6.986], [-2.328, -6.722, 6.986], [1.261, -5.882, 6.986], [-7.083, -10.923, 6.986], [-3.493, -10.083, 6.986], [0.097, -9.243, 6.986], [-4.657, -13.444, 6.986], [-1.067, -12.604, 6.986], [2.523, -11.763, 6.986]]}}], "notes_on_the_results": {"notes": ["the contact's top layer has distorted, by up to 0.11 Å, as in a charge density wave that fits this cell or by the sheet's pull, while the slab's bottom was held flat, so the barriers and the step in the vacuum level include any change that this makes in the contact", "the sheet is chemically bound, by over 1 J/m², so mixed states may lie in its gap, and the barriers only say where the free sheet's edges would lie"]}, "run_times": ["starting structure from the learned potential PET-MAD (162 atoms): 84 s on 16 vCPUs (AMD EPYC).", "r²SCAN+rVV10 relaxation in our DFT code (162 atoms): 5,538 s on 60 vCPUs (Intel Xeon).", "r²SCAN+rVV10 single point in our DFT code (162 atoms): 1,306 s on 60 vCPUs (AMD EPYC).", "r²SCAN+rVV10 single points on the whole and its two parts in our DFT code (162 atoms): 1,329 s on 60 vCPUs (Intel Xeon)."]}